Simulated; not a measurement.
{"step": "Ti(C2H4)I3* → TiI3* + C2H4*", "face": "γ-TiAl(110)", "about": "Part of a network of reactions for the thermal atomic layer deposition of TiAl on itself. The slab was cut from the crystal at rev-vdW-DF2's lattice (a = 2.808, c = 4.064 Å), and is 8.4 Å thick, with its lowest 57% of atoms held and Al outermost. Its indices are those of the usual four-atom cell, whose a is √2 times that one. In rev-vdW-DF2 it had the lowest surface energy, by only 1 to 3%, of 8 endings of 5 low-index faces that aren't polar, each in its smallest cell, at chemical potentials midway between those of the film's equilibria with its two neighbouring solids. In rev-vdW-DF2's tests of this slab with Cl, CO and an adatom, a finer k-mesh than the energies' moved an energy of adsorption by up to 0.02 eV (1.3%), a wider cell (where the site was the same) by 0.02 eV (1.4%), and more held layers by 0.09 eV (6.0%), where the percentages are of those energies' mean size. The film is taken to be this form of the crystal, though it may grow in another, or be amorphous. The clean slab has no moment in rev-vdW-DF2, but r²SCAN+rVV10 has a magnetic state that is 5 meV an atom lower, which isn't used.", "method": "Plane-wave PAW DFT in our DFT code. rev-vdW-DF2 made the structures and vibrations, from starts that learned potentials proposed, and r²SCAN+rVV10, optB88-vdW and RPBE are single points on those structures. optB88-vdW is close kin to rev-vdW-DF2, so their agreement shows little, and RPBE has no dispersion, so it binds large fragments too weakly. A star marks what is adsorbed. Each fragment is alone in its cell on a clean face, where a film that grows is crowded and rough. Energies are electronic, with no zero-point energy unless they say so. The slab is Al48Ti36, with its lowest 48 atoms held, in a cell of 1.37 nm² by 25 Å, with a dipole correction. Its k-mesh is 2×2 shifted for structures and 3×3 for energies, which are extrapolated from a Gaussian smearing of 0.2 eV. Each energy had a search for lower electronic states. rev-vdW-DF2's also tested for a magnet, and the other methods have spin only where it found one. Wavenumbers are with the slab held still, so by the reduced mass the stretch of a bond to one of its atoms is too low, by up to about half where that atom is much the lighter. Reactants and products are each at their lowest found, and apart, from runs that aren't among those timed here. Atoms count as bonded within 1.22 times the sum of their covalent radii plus 0.1 Å, and hollows of different stacking aren't told apart.", "search": "The learned potential PET-MAD began 32 scans, and refined the lowest, which it also tried at 24 other places. Another learned potential climbed from 32 copies of the lowest tops. DFT tried 2 of the lowest paths, and a lower one may exist. Moves between sites and conformers are taken to be faster than the step. One calculator jumped between all these structures, which is the likely cause of any warning on its trajectory's energy.", "known_errors": ["Against 15 barriers of small molecules on Ru, Rh, Ir and NiAl, derived from measurements (three are those of functionals that match molecular beams, one of them RPBE), the mean absolute error was 0.41 eV (46% of the mean size) in rev-vdW-DF2, 0.50 (55%) in r²SCAN+rVV10, 0.35 (39%) in optB88-vdW and 0.16 (18%) in RPBE. On average rev-vdW-DF2 put the 7 from the gas 0.56 eV (77%) too low, the 5 splittings on the surface 0.29 eV (31%) too low and the 3 recombinations 0.28 eV (22%) too high. In rev-vdW-DF2, 29 differences between them of over 0.2 eV (0.87 on average) were 58% off, and 86% had the right sign. So rev-vdW-DF2 missed our pass mark (0.2 eV and 25%, with differences under 50% off and 85% right in sign). RPBE met it. Trends between faces are barely tested. No measured case had a halogen, a precursor or a large ligand, or was on Mo or a silicide.", "In all 26 whole reactions that were checked against tabulated enthalpies (of metal halides, carbonyls and RuO₄), all four methods put the way from the gaseous precursor to the film too far uphill, by a mean 1.6 to 1.9 eV a molecule (47% to 57% of the mean size). Their spread doesn't show this error, and how it's shared among the steps is unknown.", "A random 162 steps were searched again on PET-MAD alone, about three times as hard and from another seed. In rev-vdW-DF2 its top was over 0.1 eV lower (about 14% of a typical barrier) in 24, and that much higher in 11. Only 10 of the lower ones were converged saddles that lead to the products, and those were at most 0.5 eV lower.", "As a test of the program alone, VASP made r²SCAN+rVV10 single points on the same structures for 1099 steps of smaller fragments without spin. Its barriers differed from our DFT code's by a mean 0.004 eV (0.6% of their mean size), and by at most 0.03."], "outcome": "The top is a saddle that was converged on DFT's forces, with a negative curvature along its mode. DFT relaxations from its two sides gave the structures before and after it. Those could stop at 0.05 eV/Å, so either may be a shelf and no true minimum.", "top_above_the_reactants_eV": {"rev-vdW-DF2": 0.46, "r²SCAN+rVV10": 0.56, "optB88-vdW": 0.43, "RPBE": 0.37, "range": "0.19 eV, 42% of their mean size (0.13 eV without RPBE)"}, "reaction_energy_eV": {"rev-vdW-DF2": 0.31, "r²SCAN+rVV10": 0.31, "optB88-vdW": 0.41, "RPBE": 0.44, "range": "0.13 eV, 35% of their mean size (0.10 eV without RPBE)", "signs": "agree"}, "rates": {"about": "By transition-state theory, at kT/h over the highest in free energy of the top and the two sides, with no tunnelling, diffusion or count of equivalent paths. Where two fragments meet, a constant is per site, and is to be multiplied by both coverages. The adsorbate's atoms vibrate harmonically on a rigid slab, with imaginary modes and those under 50 cm⁻¹ raised to that, which understates the entropy of what is loosely bound.", "°C": [200, 300, 400], "forward": {"rev-vdW-DF2_zero_point_change_to_the_top_eV": -0.02, "rev-vdW-DF2_prefactor_over_the_top_at_300_°C_per_s": "9.6e+12", "log10_rate_constant_per_s": {"rev-vdW-DF2": [8.2, 9.1, 9.7], "r²SCAN+rVV10": [7.2, 8.2, 9.0], "optB88-vdW": [8.6, 9.4, 9.9], "RPBE": [8.8, 9.7, 10.3], "range": [1.6, 1.5, 1.3], "range_without_RPBE": [1.4, 1.2, 0.9]}}, "backward": {"rev-vdW-DF2_zero_point_change_to_the_top_eV": 0.02, "rev-vdW-DF2_prefactor_over_the_top_at_300_°C_per_s": "6.1e+12", "log10_rate_constant_per_s": {"rev-vdW-DF2": [11.0, 11.4, 11.6], "r²SCAN+rVV10": [9.9, 10.4, 10.8], "optB88-vdW": [12.4, 12.5, 12.6], "RPBE": [13.0, 13.1, 13.1], "range": [3.1, 2.7, 2.3], "range_without_RPBE": [2.5, 2.1, 1.8]}}}, "in_rev-vdW-DF2": {"apart": {"Ti(C2H4)I3*": "Ti to 4 Al and 1 Ti; C to 1 Al (×2); I to 1 Al (×3)", "TiI3*": "Ti to 4 Al and 1 Ti; I to 1 Al (×3)", "C2H4*": "C to 1 Al and 1 Ti; C to 1 Al and 2 Ti; H to 1 Ti"}, "along_the_path": {"before": {"eV_against_the_top_on_the_structures_mesh": -0.47, "parting_Ti1–C5_Å": 2.4, "bonded": "Ti to 4 Al and 1 Ti; C to 1 Al (×2); I to 1 Al (×3)"}, "top": {"eV_against_the_top_on_the_structures_mesh": 0.0, "parting_Ti1–C5_Å": 3.88, "bonded": "Ti to 4 Al and 1 Ti; C to 1 Al (×2); I to 1 Al (×3)"}, "after": {"eV_against_the_top_on_the_structures_mesh": -0.12, "parting_Ti1–C5_Å": 4.13, "bonded": "Ti to 4 Al and 1 Ti; C to 1 Al; C to 1 Al and 1 Ti; H to 1 Ti; I to 1 Al (×3)"}}, "at_the_top": {"bonds_to_the_slab_Å": {"Ti1–Ti(s)": [2.7], "Ti1–Al(s)": [2.81, 2.92, 2.94, 2.99], "C2–Al(s)": [1.99], "C5–Al(s)": [2.07], "I8–Al(s)": [2.89], "I9–Al(s)": [2.81], "I10–Al(s)": [2.78]}, "own_bonds_Å": {"C2–C5": 1.52, "Ti1–I8": 2.72, "Ti1–I9": 2.78, "Ti1–I10": 2.83}, "bader_charge_e": -2.06, "bader_charges_e": {"Ti1": 1.03, "C2": -0.64, "C5": -0.64, "I8": -0.58, "I9": -0.61, "I10": -0.61}, "work_function_eV": {"clean": 4.29, "with_it": 4.59}, "d_band_centre_of_the_bonded_atoms_when_clean_eV": 1.13, "moment_of_the_cell_μB": 0.25, "largest_move_of_a_slab_atom_Å": 0.34, "wavenumbers_cm-1": "39i 22 36 41 57 60 72 80 88 97 150 178 191 205 235 383 462 512 581 913 936 967 1059 1170 1366 1373 2873 2913 2921 2983", "structure_Å": "Ti1 0.00 0.00 1.50; C2 2.25 3.85 2.05; H3 1.28 3.72 2.55; H4 2.87 4.52 2.67; C5 2.94 2.52 1.76; H6 4.01 2.68 1.53; H7 2.91 1.78 2.58; I8 -1.22 2.03 2.84; I9 2.15 -1.10 2.87; I10 -1.70 -1.91 2.72; Ti(s) 0.07 0.19 -1.18; Al(s) 2.24 -1.20 0.06; Al(s) -2.08 -1.21 0.06; Al(s) 2.16 1.54 0.11; Al(s) -2.01 1.62 0.09; Al(s) 1.95 4.59 0.23"}}, "notes": ["In RPBE the top lies below the reactants or the products, so the barrier is only the rise to the higher of those."], "doubts": ["Some of these results are doubtful; see the notes after them."], "notes_on_the_results": {"doubts": ["The top has a moment, but r²SCAN+rVV10 would make the whole slab a magnet. So that method ran without spin, and its energy includes rev-vdW-DF2's change with spin, of -0.00 eV.", "The top has a moment in RPBE that differs from rev-vdW-DF2's by over 2 μB, so that energy may include the slab's own magnetism."]}, "run_times": ["a search for a fragment's poses with the learned potential PET-MAD (94 atoms): 1,251 s on 16 vCPUs (Intel Xeon).", "a search for a step's saddles with the learned potential PET-MAD (94 atoms): 804 s on 16 vCPUs (AMD EPYC).", "rev-vdW-DF2 search for a saddle and its ends in our DFT code, with the learned potential PET-MAD choosing the steps, 2 runs (94 atoms): 1,228 to 1,417 s each on 16 vCPUs (AMD EPYC).", "rev-vdW-DF2 relaxation of a slab in our DFT code (84 atoms): 24 s on 16 vCPUs (AMD EPYC).", "rev-vdW-DF2 single point on a slab in our DFT code, with a search for lower electronic states, 4 runs (84 to 94 atoms): 22 to 722 s each on 16 vCPUs (AMD EPYC).", "r²SCAN+rVV10 single point on a slab in our DFT code, with a search for lower electronic states, 2 runs (84 to 94 atoms): 85 to 403 s each on 16 vCPUs (AMD EPYC, Intel Xeon).", "optB88-vdW single point on a slab in our DFT code, with a search for lower electronic states, 2 runs (84 to 94 atoms): 35 to 353 s each on 16 vCPUs (AMD EPYC).", "RPBE single point on a slab in our DFT code, with a search for lower electronic states, 2 runs (84 to 94 atoms): 26 to 1,530 s each on 16 vCPUs (AMD EPYC, Intel Xeon).", "searches for saddles and their ends with a learned potential, and not DFT (94 atoms): 22 s on one shared H100.", "rev-vdW-DF2 force constants of an adsorbate by finite differences in our DFT code, 2 runs (94 atoms): 890 to 1,015 s each on 16 vCPUs (AMD EPYC, Intel Xeon)."]}